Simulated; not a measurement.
{"formula": "CaAuAl4Ge2", "space_group": "R-3m", "property": "surface energy and work function", "of": {"face": "(1 0 -1 1)", "terminations": ["Ca, with Al at 0.70 Å beneath it as cut", "Al, with Ge at 0.29 Å beneath it as cut"]}, "method": {"name": "r²SCAN on a slab", "program": "dft", "known_error": "In our r²SCAN tests, work functions were 0.2 eV too low on average and up to 0.7 (37 faces of 16 crystals), and five elements' mean surface energies within 21% of measurement; compounds' are untested."}, "notes": ["The surface stress is rough: in our test on one face of a metal, it went from 0.8 to 1.9 N/m with the mesh and the thickness.", "The cut breaks 6.7 Ca–Ge (3.05 Å), 4.4 Al–Al (2.97 Å), 4.4 Al–Ge (2.56 Å) and 4.4 Au–Al (2.58 Å) bonds per nm², besides 4.4 Al–Al (3.01 Å) contacts, for the two new faces together.", "The slab's two sides differ, so its energy and stress are their means, and any pair of numbers is in the order of the terminations.", "The slab is bare and stoichiometric. A learned potential (PET-OMat) chose its cut and starting positions, from which r²SCAN relaxed it, with its middle held. A reconstruction may have been missed, and no other thickness was tried.", "The values leave out spin–orbit coupling."], "structure": {"cell": {"a": 4.182, "c": 32.109}, "sites": [["Ca", "3a", 0, 0, 0], ["Au", "3b", 0, 0, 0.5], ["Al", "6c", 0, 0, 0.1946], ["Al", "6c", 0, 0, 0.4183], ["Ge", "6c", 0, 0, 0.2752]], "relaxed_in": "r²SCAN", "starting_structure": "a guess, made by putting other elements into another crystal's structure, and relaxing or resizing it with learned potentials", "slab": {"atoms": 24, "thickness_A": 10.8, "surface_cell": {"a": 4.18, "b": 10.97, "gamma": 101.0}}}, "values": {"mean_surface_energy_J_per_m2": 1.16, "work_function_eV": [3.2, 4.78], "mean_tensile_surface_stress_averaged_over_directions_N_per_m": 0.6, "outer_atoms_move_out_from_slab_middle_A": [{"Ca": -0.23}, {"Al": -0.11}]}, "ground_state": {"method": "r²SCAN", "program": "dft", "energy_above_hull_meV_per_atom": 0, "magnetic_order": "none"}, "notes_on_the_results": {"notes": ["Another cut of this face gives 1.12 J/m²."]}, "run_times": {"this_property": ["The learned potential PET-OMat, first guess at the structure, which DFT may not use (8 atoms): 7 s on 4 vCPUs (Intel Xeon).", "The learned potential PET-OMat, screening and relaxations of candidate slabs, 3 runs (at most 112 atoms): from 19 s (1 face) to 3.4 min (13 faces) on 16 vCPUs, summing to 4.7 min.", "r²SCAN relaxation in a fixed cell, 4 runs (cell with vacuum): from 18 s (16 atoms, 45 k-points, 5 steps) to 70 s (48 atoms, 20 k-points, 6 steps) on 16 vCPUs (AMD EPYC), summing to 3.4 min.", "r²SCAN single point, 8 runs: from 17 s (8 atoms, 1,300 k-points) to 72 s (48 atoms, 35 k-points, cell with vacuum) on 16 vCPUs, summing to 5.0 min.", "Together these used 3.5 vCPU-hours.", "These runs were for 4 cuts of its faces together."]}}